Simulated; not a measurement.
{"formula": "Ca3Au4In2", "space_group": "C2/m", "property": "optical response and colour of a metal", "method": {"name": "r²SCAN", "program": "dft", "known_error": "In our tests on 21 metals, its reflectance near 633 nm missed the measured one by 4 percentage points in the median, but by 19 to 28 in copper, TiN and AuAl₂, and in an earlier test by 38 in VN."}, "notes": ["The spectrum is that of independent particles, without local fields or spin–orbit coupling. The free electrons' damping isn't calculated, but taken as 0.1 eV. The transitions between bands are smeared by 0.1 eV, and their lifetimes, which would smooth peaks and dips, are left out.", "A reflectance is a flat surface's at normal incidence, and the colour is that of its mirror reflection in daylight. They and ε are means over polarisations. The film is free-standing and has that mean ε, and the sunlight is AM1.5G. The sphere is far smaller than the wavelength, and a value for a range is a mean over photon energy. The dip is the lowest clear local minimum from 390 to 750 nm, and its place is only rough.", "r²SCAN puts the filled d bands of Au too high, so any transitions from them begin too low, in a true metal by some tenths of an eV.", "The lowest plasmon is taken as the first energy at which ε₁ rises through zero with an ε₂ under 2, or under 5 if that zero is sharp. The strongest peak of energy loss can lie far higher. Over 8 eV ε₁ often grazes zero, so the plasmon can be many eV wide, and another zero could have counted. Its energy hasn't been tested against measurement."], "structure": {"cell": {"a": 11.442, "b": 4.622, "c": 9.031, "beta": 116.25}, "sites": [["Ca", "2a", 0, 0, 0], ["Ca", "4i", 0.3622, 0, 0.3044], ["Au", "4i", 0.0764, 0, 0.4135], ["Au", "4i", 0.2779, 0, 0.9324], ["In", "4i", 0.3418, 0, 0.6729]], "relaxed_in": "r²SCAN", "starting_structure": "a calculated one from the Alexandria database"}, "values": {"unscreened_plasma_energy_of_free_electrons_eV": 4.27, "least_unscreened_plasma_energy_over_polarisations_eV": 3.08, "polarisation_of_plasmon_and_onset": "in the direction in which the crystal conducts best", "lowest_plasmon_eV": 10.92, "interband_onset_eV": null, "reflectance_percent": {"450 nm": 57, "550 nm": 61, "633 nm": 54, "650 nm": 55}, "permittivity_at_633_nm": {"ε1": -2.8, "ε2": 14}, "dip_in_reflectance": {"wavelength_nm": 630, "reflectance_percent": 54}, "interband_ε2": {"0.5 eV": 54, "0.75 eV": 47, "1 eV": 37, "1.25 eV": 20, "1.5 eV": 15, "2 eV": 15, "3 eV": 6.8, "5 eV": 6.1}, "plasmonic_quality_−ε1/ε2_at_633_nm": 0.19, "colour_CIELAB": {"L*": 81, "a*": -5, "b*": 2, "C*": 5}, "sunlight_absorbed_by_an_opaque_piece_percent": 36, "daylight_through_a_10_nm_film_percent": 29, "width_of_hyperbolic_range_eV": 0.0, "absorption_of_a_small_sphere_in_water_um2_per_um3": {"400 to 700 nm": 26, "700 to 1350 nm": 6.3}, "mean_interband_ε2_from_800_to_2500_nm": 33}, "ground_state": {"method": "r²SCAN", "program": "dft", "energy_above_hull_meV_per_atom": 23, "magnetic_order": "none"}, "notes_on_the_results": {"notes": ["The free electrons' plasma energy is 4.27 eV (5.3 along b, 4.1 at 30° from a and 3.1 at 56° from c). The plasmon is given for light polarised in the direction in which the crystal conducts best. That polarisation's ε₁ first rises through zero at 1.90 eV, but with an ε₂ of 16 that is too damped to count as a plasmon. The lowest zero that is sharp, or has little loss, is the plasmon at 10.92 eV.", "Up to 8 eV, the mean ε₂ of the transitions between bands has a local peak of 6.3 at 4.8 eV. For light polarised in the direction in which the crystal conducts best, the ε₂ of the transitions between bands is already over 1 at 0.3 eV, the lowest energy that is looked at, so no onset is given. A clear window, in which it stays under 1 just above the plasmon, is looked for only where the plasmon lies under 5 eV.", "At 633 nm, by axis, ε is −5.1 + 9.9i at 57° from c, −3.7 + 15i at 31° from a and 0.53 + 18i along b. Depending on the polarisation, the reflectance runs from 52 to 55%, a contrast of 4 points by the unrounded values.", "Between 0.5 and 5 eV, a small sphere of it in water absorbs with its most prominent peak at 3.52 eV, where its cross-section for each volume is 78 μm² per μm³ and ε is −2.3 + 4.4i for the polarisation that absorbs most. The sphere's plasmon needs ε₁ near −3.5 and a small ε₂.", "From 4.27 eV to 5.05 eV, ε₁ is negative for one polarisation and positive for another, and that is the widest of several such stretches. But to count as hyperbolic it has to be larger in size than ε₂ in both, and no such range is 0.05 eV wide. Within that stretch it comes nearest at 4.84 eV, where ε is −0.85 + 6.9i at 12° from c and 0.76 + 5.9i at 38° from a."]}, "run_times": {"this_property": ["r²SCAN single point with independent-particle optics (9 atoms, 288 k-points, 143 bands, k·p interpolation between the k-points): 3.6 min on 4 vCPUs (AMD EPYC)."]}}